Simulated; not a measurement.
{"formula": "Ba6TeSe4", "space_group": "Cmcm", "property": "band gap", "method": {"name": "HSE06, without phonons or spin–orbit coupling", "program": "dft", "known_error": "In our tests HSE06 left no gap in two magnets that are measured to have one of about 1 eV or more."}, "notes": ["The calculation keeps the crystal's symmetry, so it could miss a gap that needs orbitals or charges to order, or atoms to pair.", "The remaining notes are on the crystal's structure and ground state.", "r²SCAN+rVV10 can give a metal moments that are too large, or that the real one lacks, and can choose the wrong order."], "caution": "The crystal's structure or ground state is in some doubt; see the notes after the results.", "structure": {"cell": {"a": 4.691, "b": 15.359, "c": 23.713}, "sites": [["Ba", "4a", 0, 0, 0], ["Ba", "4c", 0, 0.1696, 0.25], ["Ba", "8f", 0, 0.2738, 0.5815], ["Ba", "8f", 0, 0.4581, 0.1627], ["Te", "4c", 0, 0.8398, 0.25], ["Se", "8f", 0, 0.0921, 0.1245], ["Se", "8f", 0, 0.3626, 0.0426]], "relaxed_in": "r²SCAN+rVV10", "starting_structure": "a calculated one from the Alexandria database"}, "values": {"band_gap_eV": 0.0}, "ground_state": {"method": "r²SCAN+rVV10", "program": "dft", "energy_above_hull_meV_per_atom": 46, "band_gap_eV": 0.0, "band_gap_with_spin_orbit_eV": 0.0, "magnetic_order": "ferromagnetic", "kind_of_order_is_decided_in_this_method": false}, "notes_on_the_results": {"notes": ["Neither spin has a gap at the Fermi level in HSE06.", "The remaining notes are on the crystal's structure and ground state.", "The magnetic order is undecided, since a rougher run with opposed spins, which are slight within the atomic spheres, ended near or below parallel spins and wasn't followed up."]}, "run_times": {"this_property": ["HSE06 single point with band energies (22 atoms, 15 k-points, bands at 12 k-points, spin-polarised): 94 s on 32 vCPUs (AMD EPYC)."]}}